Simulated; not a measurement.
{"formula": "RbK3Cu2P2", "space_group": "Pm", "property": "effective masses", "method": {"name": "r²SCAN+rVV10 without spin–orbit coupling or phonons, as the bare bands' conductivity masses, averaged over each edge's carriers at 300 K", "program": "The DFT code and BoltzTraP2 26.3.1", "known_error": "We have no test on bands as narrow as its holes', whose masses depend strongly on the functional, and whose real carriers often hop as small polarons, while in our tests the electrons' masses of 12 semiconductors were 8% off HSE06's."}, "notes": ["A carrier's mass is the harmonic mean over directions.", "The distance to the next band is the least at one k-point, among the states within 0.1 eV of the edge.", "Coordinates of k are in the reciprocal axes of the conventional cell.", "The remaining notes are on the crystal's structure and ground state.", "The gap in r²SCAN+rVV10 is typically 20 to 30% too narrow, by our tests."], "values": {"electron_mass_mₑ": 0.42, "electron_masses_by_direction_mₑ": {"along b": 0.23, "at 8° from [10−1]": 0.73, "at 4° from [101]": 0.79}, "electron_density_of_states_mass_mₑ": 0.49, "effective_density_of_conduction_states_at_300_K_per_cm3": 8.5e+18, "conduction_bottom_at": "Γ", "distance_to_the_next_conduction_band_eV": 0.47, "hole_mass_mₑ": 3.9, "hole_masses_by_direction_mₑ": {"along b": 3.1, "at 4° from [101]": 3.3, "at 7° from [10−1]": 7.5}, "hole_density_of_states_mass_mₑ": 4.5, "effective_density_of_valence_states_at_300_K_per_cm3": 2.4e+20, "valence_top_at": "zone-boundary point k = (0.5, 0, −0.5)", "distance_to_the_next_valence_band_eV": 0.24}, "structure": {"cell": {"a": 6.032, "b": 5.714, "c": 6.351, "beta": 106.67}, "sites": [["Rb", "1a", 0, 0, 0], ["K", "1a", 0.3456, 0, 0.6722], ["K", "1b", 0.0764, 0.5, 0.3662], ["K", "1b", 0.7354, 0.5, 0.6958], ["Cu", "2c", 0.5428, 0.251, 0.1863], ["P", "1a", 0.7605, 0, 0.4259], ["P", "1b", 0.3216, 0.5, 0.9476]], "relaxed_in": "r²SCAN+rVV10", "starting_structure": "a calculated one from the Open Quantum Materials Database"}, "ground_state": {"method": "r²SCAN+rVV10", "program": "dft", "energy_above_hull_meV_per_atom": 3, "magnetic_order": "none"}, "run_times": {"this_property": ["r²SCAN+rVV10 single point with band energies, 2 runs (8 atoms, 40 k-points): 14 s (bands at 5 k-points) and 24 s (bands at 75 k-points) on 4 vCPUs (Intel Xeon).", "r²SCAN+rVV10 single point with band energies, 4 runs (8 atoms, 40 k-points): from 7 s (bands at 258 k-points) to 21 s (bands at 320 k-points) on 16 vCPUs, summing to 62 s.", "BoltzTraP2, band interpolation and Boltzmann transport (8 atoms, 4 bands, 596 irreducible k-points): 33 s on 4 vCPUs (AMD EPYC).", "Together these used 21 vCPU-minutes."]}}